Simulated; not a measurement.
{"material": "amorphous Al₄₆Hf₃₅Si₁₉ oxide", "family": "amorphous high-κ oxides", "design": {"base": "Al", "second": "Hf", "second_percent": 35, "third": "Si", "third_percent": 19, "fourth": null, "fourth_percent": 0, "nitrogen": 0}, "nominal_atomic_percent": {"Al": 16.61, "Hf": 12.64, "O": 63.9, "Si": 6.86}, "method": "One cell of this glass, which learned potentials quenched from the melt and DFT then relaxed. One cell's values scatter about the glass's. Springs kept the hot anions from pairing. So fast a quench leaves more disorder than a real glass has, and the composition may really crystallise or unmix. VASP then calculated the cells in r²SCAN+rVV10 at one k-point, without spin. A cell counts as relaxed if no force is over 0.15 eV/Å. A learned potential proposes how the ions follow a strain or a field, and directions in which it slides are pinned. That can leave one cell's modulus a fifth too high. The moduli are Voigt's averages, an upper bound. Neighbours are counted within 1.32 times the cation's usual distance to its three nearest anions, and their means are over the cations. The mean bond length averages each kind of bond's median. The formation energy is from the elements' crystals and molecules, whose runs had their own cutoff and k-meshes, with no correction. The electrons' responses are plain r²SCAN's. The spectrum is of independent electrons on a finer mesh, with the empty bands raised by HSE06's shift. Tauc's line is fitted where α is 30,000 to 200,000 per cm, and no gap is given where it ends well below the cells' lowest transitions. The index is at 633 nm, from ε∞ in a finite field, with that spectrum's dispersion.", "check_against_measurements": {"summary": "Against measurements on dense films and bulk glasses of oxides and oxynitrides, this method's mean error, and its root-mean-square error in a change, were: density 1% low and 5% (45 cases); Young's modulus 18% low and 21% (29 cases); index 1% high and 3% (34 cases); dielectric constant κ 3% low and 37% (76 cases); Tauc gap 13% low and 23% (31 cases, and 1 with no value). Over amorphous materials of all sorts, they were 1% high and 2% for 50 bond lengths, and 1% high and 13% for 53 coordination numbers. No formation energy or thermal conductivity was compared.", "properties": {"density": {"bar": "met", "least_change_taken_as_resolved": "12%"}, "Young's modulus": {"bar": "missed, with an error in a change of 21% (23% among films), against a bar of 11% and 64% for predicting no change", "least_change_taken_as_resolved": "26%"}, "refractive index": {"bar": "missed, with an error in a change of 4.1% among films, against a bar of 3.5% and 19% for predicting no change", "least_change_taken_as_resolved": "7%"}, "dielectric constant κ": {"bar": "missed, with an error in a change of 37% (45% among films), against a bar of 15% and 90% for predicting no change", "least_change_taken_as_resolved": "57%"}, "Tauc gap": {"bar": "missed, with an error in a change of 23%, against a bar of 9% and 39% for predicting no change", "least_change_taken_as_resolved": "26%"}, "mean bond length": {"bar": "missed, with an error in a change of 2.7% among films, against a bar of 2% and 22% for predicting no change", "least_change_taken_as_resolved": "4%"}, "mean coordination number": {"bar": "missed, with an error in a change of 13% (15% among films), against a bar of 10% and 69% for predicting no change", "least_change_taken_as_resolved": "17%"}}}, "atoms_in_the_cell": {"Al": 16, "Hf": 12, "O": 62, "Si": 7}, "density_g_per_cm3": 5.152, "youngs_modulus_gpa": 115.836, "mean_coordination": 5.086, "mean_bond_length_angstrom": 1.906, "formation_energy_ev_per_atom": -3.314, "static_dielectric_constant": 9.746, "refractive_index": 1.764, "tauc_gap_ev": 5.909, "bulk_modulus_gpa": 89.285, "shear_modulus_gpa": 45.115, "electronic_dielectric_constant": 3.051, "hse06_gap_between_levels_at_gamma_ev": 5.426, "failures": [], "structure_from_the_learned_potential": {"cubic_cell_side_angstrom": 10.764, "positions_angstrom": {"Al": [[7.217, 1.917, 5.973], [3.265, 3.146, 4.422], [4.311, 8.513, 2.983], [5.126, 5.632, 4.47], [0.349, 2.117, 1.004], [2.537, 1.088, 2.048], [7.117, 5.198, 6.773], [6.718, 5.861, 1.801], [10.37, 10.224, 2.529], [7.338, 8.89, 2.908], [6.028, 7.756, 8.464], [7.174, 7.88, 5.858], [3.912, 5.339, 7.947], [1.799, 2.717, 7.277], [5.061, 3.274, 6.849], [8.24, 0.592, 0.999]], "Hf": [[4.044, 6.834, 10.515], [7.939, 3.861, 3.507], [5.12, 9.989, 5.715], [9.174, 6.301, 8.723], [0.161, 1.898, 4.897], [1.049, 5.21, 10.218], [9.661, 6.469, 1.927], [1.494, 8.918, 0.597], [5.473, 0.891, 2.868], [3.029, 2.905, 9.92], [4.987, 9.829, 0.318], [6.406, 1.647, 9.613]], "O": [[0.433, 5.948, 8.287], [9.191, 5.805, 3.953], [8.88, 7.816, 5.659], [1.947, 1.651, 0.419], [5.778, 9.388, 2.242], [8.321, 10.521, 10.186], [5.079, 0.13, 9.267], [7.96, 2.337, 0.074], [3.076, 9.614, 9.871], [9.626, 3.028, 4.002], [6.195, 5.015, 3.241], [8.236, 4.897, 1.702], [10.622, 8.391, 1.93], [5.378, 5.903, 0.741], [6.396, 0.599, 0.818], [8.849, 1.36, 6.173], [0.391, 6.497, 5.683], [4.581, 3.973, 5.242], [5.978, 0.928, 5.086], [5.036, 2.809, 10.118], [5.754, 8.25, 10.14], [9.969, 0.901, 1.371], [2.284, 4.127, 0.838], [10.688, 0.201, 4.091], [4.096, 9.934, 4.04], [8.423, 4.503, 9.305], [1.138, 2.591, 2.609], [3.627, 8.408, 1.307], [6.372, 6.313, 5.583], [8.459, 10.123, 2.403], [0.15, 9.626, 10.147], [1.343, 3.495, 8.993], [3.245, 5.099, 9.611], [0.431, 1.508, 6.994], [3.738, 10.122, 7.142], [2.21, 2.195, 5.428], [9.211, 2.132, 8.693], [7.213, 3.648, 5.608], [6.225, 2.006, 7.489], [7.7, 7.355, 2.139], [5.611, 4.713, 7.614], [1.479, 10.389, 2.043], [6.957, 2.192, 2.94], [8.949, 5.439, 6.654], [4.471, 6.956, 8.51], [10.366, 3.424, 0.09], [8.931, 8.191, 9.153], [10.038, 6.198, 10.658], [6.697, 8.976, 4.567], [0.502, 5.284, 2.1], [6.22, 8.827, 7.054], [2.646, 4.518, 3.547], [4.016, 0.415, 1.421], [9.64, 10.375, 7.968], [4.384, 7.051, 3.823], [3.506, 3.378, 7.661], [0.832, 4.013, 6.446], [2.697, 5.876, 6.823], [3.761, 1.958, 3.197], [7.274, 6.621, 7.992], [1.927, 6.994, 0.011], [2.708, 1.258, 8.621]], "Si": [[9.729, 1.137, 7.531], [1.664, 4.207, 2.355], [9.032, 3.182, 9.948], [3.514, 10.639, 8.644], [1.139, 5.551, 6.776], [9.461, 9.665, 9.422], [9.565, 6.379, 5.427]]}}, "structure_relaxed_by_dft": {"cubic_cell_side_angstrom": 10.664, "positions_angstrom": {"Al": [[7.165, 1.863, 5.825], [3.199, 3.094, 4.443], [4.241, 8.41, 2.961], [5.105, 5.512, 4.397], [0.332, 2.087, 0.924], [2.456, 1.121, 2.044], [7.124, 5.098, 6.632], [6.649, 5.743, 1.759], [10.223, 10.151, 2.53], [7.248, 8.773, 2.922], [6.12, 7.754, 8.478], [7.141, 7.759, 5.921], [3.972, 5.323, 7.855], [1.81, 2.652, 7.295], [5.035, 3.195, 6.819], [8.022, 0.826, 1.27]], "Hf": [[4.021, 6.784, 10.421], [7.952, 3.754, 3.396], [5.086, 9.878, 5.67], [9.13, 6.337, 8.591], [0.151, 1.842, 4.965], [1.055, 5.171, 10.133], [9.567, 6.441, 1.866], [1.44, 8.867, 0.569], [5.375, 0.838, 2.826], [3.098, 2.92, 9.842], [4.901, 9.751, 0.316], [6.483, 1.518, 9.471]], "O": [[0.476, 5.945, 8.172], [9.142, 5.751, 3.857], [8.854, 7.741, 5.621], [1.936, 1.639, 0.359], [5.706, 9.307, 2.243], [8.098, 10.599, 10.213], [5.045, 0.069, 9.134], [7.793, 2.462, 0.151], [2.995, 9.53, 9.768], [9.661, 3.05, 3.979], [6.152, 4.825, 3.17], [8.191, 4.826, 1.615], [10.493, 8.312, 1.937], [5.299, 5.766, 0.727], [6.216, 0.653, 0.844], [8.801, 1.344, 6.075], [0.468, 6.422, 5.552], [4.566, 3.885, 5.206], [5.931, 0.904, 4.945], [5.082, 2.716, 9.917], [5.748, 8.154, 10.153], [9.808, 0.964, 1.415], [2.387, 4.115, 0.85], [10.587, 0.177, 4.106], [4.036, 9.833, 4.01], [8.333, 4.588, 9.166], [1.152, 2.55, 2.526], [3.561, 8.328, 1.299], [6.36, 6.21, 5.455], [8.35, 10.024, 2.45], [10.647, 9.52, 10.086], [1.356, 3.478, 8.942], [3.236, 5.089, 9.49], [0.373, 1.502, 7.103], [3.649, 9.962, 7.039], [2.208, 2.072, 5.454], [8.849, 2.147, 8.619], [7.219, 3.577, 5.456], [6.184, 1.898, 7.341], [7.59, 7.254, 2.112], [5.66, 4.634, 7.535], [1.392, 10.326, 2.007], [7.181, 1.945, 2.781], [8.947, 5.337, 6.546], [4.569, 6.908, 8.44], [10.247, 3.414, 0.039], [8.517, 8.169, 9.207], [9.942, 6.225, 10.495], [6.601, 8.814, 4.579], [0.509, 5.216, 1.943], [6.223, 8.833, 7.063], [2.539, 4.473, 3.605], [3.893, 0.35, 1.467], [9.325, 10.294, 7.967], [4.347, 6.911, 3.729], [3.504, 3.384, 7.621], [0.905, 3.959, 6.391], [2.767, 5.866, 6.724], [3.721, 1.985, 3.161], [7.271, 6.639, 7.722], [1.905, 6.963, 10.652], [2.708, 1.272, 8.495]], "Si": [[9.537, 1.143, 7.521], [1.668, 4.163, 2.325], [8.849, 3.262, 9.886], [3.471, 10.525, 8.526], [1.212, 5.511, 6.677], [9.155, 9.627, 9.453], [9.537, 6.309, 5.33]]}}, "run_times": ["melt and quench on the learned potential PET-MAD-S 1.6 (with VASP's single points, to correct its pressure), 6 runs (97 to 102 atoms): 4,460 to 7,865 s each on 4 vCPUs (AMD EPYC).", "r²SCAN+rVV10 relaxation in VASP, 6 runs (97 to 102 atoms): 240 to 685 s each on 16 vCPUs (AMD EPYC, Intel Xeon).", "r²SCAN response to a field in VASP, 4 runs (97 to 102 atoms): 1,081 to 1,826 s each on 16 vCPUs (AMD EPYC).", "r²SCAN+rVV10 force constants in VASP, 4 runs (97 to 102 atoms): 474 to 923 s each on 16 vCPUs (AMD EPYC, Intel Xeon).", "r²SCAN+rVV10 elastic constants in VASP, 6 runs (97 to 102 atoms): 848 to 1,227 s each on 16 vCPUs (AMD EPYC, Intel Xeon).", "HSE06 levels in VASP, 4 runs (97 to 102 atoms): 127 to 282 s each on 16 vCPUs (AMD EPYC, Intel Xeon).", "r²SCAN optical spectrum in VASP, 4 runs (97 to 102 atoms): 406 to 984 s each on 16 vCPUs (AMD EPYC, Intel Xeon)."]}